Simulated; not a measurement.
{"formula": "Ce4US10", "space_group": "I4/m", "property": "band gap", "method": {"name": "HSE06, without phonons or spin–orbit coupling", "program": "dft", "known_error": "We have no test on such magnets, and in our tests on four magnetic dioxides of actinides HSE06 missed the measured gap by 0.3 eV on average."}, "notes": ["Spin–orbit coupling, which is left out, splits a partly filled f shell, and may change this gap markedly.", "Coordinates of k are in the reciprocal axes of the conventional cell.", "The remaining notes are on the crystal's structure and ground state.", "r²SCAN leaves the 4f electron of trivalent Ce at the Fermi level, which can make an insulator a metal. A partly filled 4f shell has several states in r²SCAN, and a calculation can end in one that is up to 0.1 eV per atom above the lowest.", "A partly filled 5f shell has several states in r²SCAN, and a calculation can end in one that is up to 0.1 eV per atom above the lowest, with another gap and another ranking of the magnetic orders.", "The ground state's moments on uranium are the spins alone, without the orbital moments that spin–orbit coupling brings. The real moments on uranium, and their order, may be quite different, or they may vanish.", "r²SCAN puts the filled 5f levels of uranium too high and the empty ones too low, so the real gap may be much wider than r²SCAN's.", "r²SCAN can choose the wrong magnetic order, or give one to a crystal that really has none."], "caution": "The crystal's structure or ground state is in some doubt; see the notes after the results.", "structure": {"cell": {"a": 10.352, "c": 6.548}, "sites": [["Ce", "8h", 0.2002, 0.4002, 0], ["U", "2a", 0, 0, 0], ["S", "4d", 0, 0.5, 0.25], ["S", "16i", 0.0995, 0.198, 0.2478]], "relaxed_in": "r²SCAN", "starting_structure": "a calculated one from the Alexandria database"}, "values": {"band_gap_eV": 1.53, "gap_type": "direct", "valence_top_at": "zone-boundary point k = (0.5, 0, 0.5)", "conduction_bottom_at": "zone-boundary point k = (0.5, 0, 0.5)", "least_direct_gap_eV": 1.53, "band_gap_with_spin_orbit_eV": null}, "ground_state": {"method": "r²SCAN", "program": "dft", "energy_above_hull_meV_per_atom": 39, "band_gap_eV": 0.19, "band_gap_with_spin_orbit_eV": 0.19, "magnetic_order": "ferromagnetic", "kind_of_order_is_decided_in_this_method": false}, "notes_on_the_results": {"notes": ["Both edges belong to the majority spin.", "The valence bands are as high at a point near k = (0.24, 0.71, 0), to within 0.01 eV.", "HSE06 with spin–orbit coupling isn't set up here for magnets. The change that the coupling makes in r²SCAN would leave a gap of 1.53 eV, but what it does to this partly filled shell there needn't hold in HSE06.", "The remaining notes are on the crystal's structure and ground state.", "Its Ce comes out tetravalent, with no moment, which is doubtful in a compound without N, O, F or Cl: in our tests Ce was trivalent in all 30 such compounds that had a gap and a measured structure, though most of their formulas ask for that. So the real crystal, if it exists, may have moments on Ce, and then a narrower gap or none, whatever the method's usual error."]}, "run_times": {"this_property": ["HSE06 single point with band energies, with its SCF unconverged, 3 runs (15 atoms, 36 k-points, bands at 12 k-points, spin-polarised): 3.2 to 8.4 min each on 16 vCPUs (Intel Xeon), summing to 16 min.", "HSE06 single point with band energies (15 atoms, 36 k-points, bands at 12 k-points, spin-polarised): 57 min on 16 vCPUs (Intel Xeon).", "PBEsol+U single point, 2 runs (15 atoms, 12 k-points, spin-polarised): 17 s to 3.4 min each on 4 vCPUs.", "PBEsol+U search for the lowest filling of the orbitals (15 atoms, 12 k-points, spin-polarised, light settings): 75 s on 4 vCPUs (AMD EPYC).", "Together these used 20 vCPU-hours."]}}